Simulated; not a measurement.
{"formula": "CsYCdSe3", "space_group": "Cmcm", "property": "the band gap in LAK, TASK, mTASK or HLE17, semilocal stand-ins for a hybrid", "method": {"name": "a meta-GGA made for gaps, starting from the crystal as relaxed in r²SCAN+rVV10", "program": "VASP 6.6.1", "settings": {"functional": "HLE17"}, "run_in": "HLE17", "in_general": "Each meta-GGA is self-consistent on the ground state's structure and magnetic order, without spin–orbit coupling. In our tests against measured gaps, mean errors for s–p semiconductors and wide-gap insulators were: TASK +0.1 and −0.5 eV, mTASK +0.4 and +0.5, LAK −0.2 and −2.4, HLE17 −0.3 and −1.7, and r²SCAN −0.6 and −2.5. All were low for oxides with empty d shells, and TASK averaged −0.7 in oxides and fluorides. VASP gives the levels, and our own scripts find the band edges. Any check in GPAW calls Libxc through a wrapper of our own for LAK and HLE17, and makes some of its PAW files afresh.", "caveats": ["HLE17's authors scaled its exchange and correlation empirically, partly to match semiconductors' measured band gaps, and this crystal may have been among those used."]}, "values": {"band_gap_in_HLE17_in_eV": 2.9, "excess_of_the_least_direct_gap_over_the_band_gap_in_HLE17_in_eV": 0.02}, "structure": {"cell": {"a": 4.247, "b": 15.82, "c": 11.094}, "sites": [["Cs", "4c", 0, 0.2571, 0.25], ["Y", "4a", 0, 0, 0], ["Cd", "4c", 0, 0.5431, 0.25], ["Se", "4c", 0, 0.9407, 0.25], ["Se", "8f", 0, 0.379, 0.5444]], "relaxed_in": "r²SCAN+rVV10", "starting_structure": "a measured one from the Crystallography Open Database"}, "notes_on_the_results": {"notes": ["Band gap in HLE17, by VASP, on the structure that r²SCAN+rVV10 gave: 2.90 eV, indirect, from Γ to the zone-boundary point k = (0, 1, 0). The least direct gap is 2.92 eV, at Γ. Here k is in the reciprocal axes of the conventional cell.", "Band gap in r²SCAN+rVV10 itself, by our DFT code in the ground state: 2.66 eV, indirect, from Γ to the zone-boundary point k = (0, 1, 0)."]}, "run_times": {"this_calculation": ["VASP, HLE17 ground state and band-edge search (12 atoms, 24 k-points): 4.4 min on 16 vCPUs (AMD EPYC)."]}}